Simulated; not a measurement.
{"material": "In₀.₂₅Al₀.₁₂₅Ga₀.₆₂₅N/In₀.₂₅Ga₀.₇₅N on GaN(0001)", "family": "junctions of wurtzite nitrides and oxides", "design": {"substrate": "GaN", "face": "0001", "first": "In0.25Al0.125Ga0.625N", "second": "In0.25Ga0.75N"}, "junction": "In₀.₂₅Al₀.₁₂₅Ga₀.₆₂₅N/In₀.₂₅Ga₀.₇₅N on GaN(0001)", "substrate": "GaN", "face": "0001", "method": "VASP 6.6.1, with our DFT code for larger cells. Each layer is strained to the substrate's lattice and relaxed in r²SCAN+rVV10. Its band edges are HSE06's, plus the shift that spin–orbit coupling gives the valence edge in r²SCAN. A superlattice of the two, relaxed in r²SCAN, lines them up. An alloy's conduction edge is the centre of its lowest unfolded valley. For both layers, our DFT code then relaxed the small cell and several random ones of 256 atoms in r²SCAN+rVV10, under the same strain, and calculated their levels in HSE06. The random cells' mean edges take the place of the small cell's. They are lined up with that cell by the mean potential at their atoms. The two programs' energies are matched at the small cell's highest filled and lowest empty levels, and our DFT code's unfolded weights are scaled to match VASP's in the small cell. The superlattice, the spin–orbit shift and the structures that are shown are the small cell's.", "check_against_measurements": {"summary": "Against ten measured wurtzite junctions, all with GaN or ZnO as one side, changes in the barrier for holes were worse than predicting none. That comes from ScAlN on GaN, which missed a second-hand value (Jin et al., 2020, as quoted by Lonergan et al., 2026) by 0.79 eV. Our DFT code gives the same barrier within 0.01, and the cause is unchecked. Scandium was left out of these rules after that was seen. The other nine missed by 0.07 on average, where their measured barriers average only 0.11 and none is over 0.25, so they miss the bar too. Of four barriers for electrons, two came out at about half the measured value, and one at over twice it. Larger barriers are unchecked, and the gaps weren't scored.", "properties": {"barrier for electrons": {"bar": "missed, with only four measured junctions against the six needed, which were 0.18 eV off on barriers that average 0.33", "least_change_taken_as_resolved": "0.35 eV"}, "barrier for holes": {"bar": "missed, with an error in a change of 0.25 eV, or 0.09 without one junction with scandium, where predicting no change has 0.17 and the bar is half of that", "least_change_taken_as_resolved": "0.35 eV"}}, "failed": {"barrier for holes, counting one junction with scandium, which was then left out of the family": "an error in a change of 0.25 eV, against a bar of 0.09 and 0.17 for predicting no change"}}, "limits": "The atoms are at rest and the interfaces abrupt. Each layer is taken as coherent and uniform, whether or not it could be grown so. This method's gaps are mostly too small, by up to about 0.3 eV in cubic III–V compounds, 0.5 in cubic II–VI ones and 0.9 in ZnO, so it can close a narrow gap that is really open. On this polar face the layers' polarisation gives them fields. The barriers are the steps at the interfaces, without those. In both layers, the small cell lines indium up in a chain, which tends to lift and split its top valence levels. That is why the edges are from larger cells. The splitting and the structures that are shown, the superlattice's too, have the chain, and aren't the random alloy's. The random cells' standard errors are only from the scatter between them, and their edges aren't known to have converged with their size. The line-up is the mean over two cuts of the alloy's cell, of which the first is shown. The check against measurements was made without the larger cells, so it doesn't test that step.", "definition": "A barrier is the step in energy that a carrier meets in passing from the first layer into the second, as the mean of the superlattice's two interfaces. For electrons it is the second layer's conduction edge less the first's, and for holes the first layer's valence edge less the second's.", "barriers_eV": {"HSE06": {"electrons": -0.131, "holes": -0.113}, "HSE06 with spin–orbit coupling": {"electrons": -0.131, "holes": -0.108}}, "alignment_as_calculated": "of type I, with both carriers in the second layer, though its smaller barrier is near enough to zero for the method's error to change the type", "fields_along_0001_in_the_superlattices_layers_MV_per_cm": [0.8, -0.2], "first_layer": {"material": "In0.25Al0.125Ga0.625N", "cell": "one special quasirandom structure of 32 atoms, and 6 random cells of 256 for its edges", "unstrained_a_by_Vegards_law_A": 3.262, "mean_strain_in_plane_percent": -2.45, "strain_along_growth_axis_percent": 1.61, "mean_tensile_stress_in_plane_GPa": -10.1, "mean_bond_lengths_A": {"Al–N": 1.889, "Ga–N": 1.944, "In–N": 2.092}, "band_gap_eV": {"HSE06": 2.529, "HSE06 with spin–orbit coupling": 2.529}, "standard_errors_of_the_random_cells_mean_eV": {"valence_edge": 0.012, "conduction_edge": 0.007, "gap": 0.019}, "small_cells_HSE06_valleys_above_its_own_conduction_edge_eV": {"Γ": [0.0], "U": [2.36, 2.32, 2.37], "K": [3.13], "M": [3.56, 3.55, 3.55]}, "small_cells_r2SCAN_splitting_of_top_two_valence_bands_by_strain_and_its_low_symmetry_eV": 0.081, "small_cells_own_highest_level_above_the_valence_edge_eV": 0.095, "structure_before_relaxing": {"cell_A": [[6.364, 0.0, 0.0], [-3.182, 5.511, 0.0], [0.0, 0.0, 10.735]], "symbols": ["In", "N", "Ga", "N", "Ga", "N", "Ga", "N", "Ga", "N", "Al", "N", "In", "N", "Ga", "N", "In", "N", "Ga", "N", "Ga", "N", "Ga", "N", "Ga", "N", "In", "N", "Al", "N", "Ga", "N"], "positions_A": [[0.0, 1.837, 1.342], [0.0, 1.837, 3.355], [1.591, 0.919, 4.026], [1.591, 0.919, 0.671], [0.0, 1.837, 6.709], [0.0, 1.837, 8.722], [1.591, 0.919, 9.393], [1.591, 0.919, 6.038], [-1.591, 4.593, 1.342], [-1.591, 4.593, 3.355], [0.0, 3.674, 4.026], [0.0, 3.674, 0.671], [-1.591, 4.593, 6.709], [-1.591, 4.593, 8.722], [0.0, 3.674, 9.393], [0.0, 3.674, 6.038], [3.182, 1.837, 1.342], [3.182, 1.837, 3.355], [4.773, 0.919, 4.026], [4.773, 0.919, 0.671], [3.182, 1.837, 6.709], [3.182, 1.837, 8.722], [4.773, 0.919, 9.393], [4.773, 0.919, 6.038], [1.591, 4.593, 1.342], [1.591, 4.593, 3.355], [3.182, 3.674, 4.026], [3.182, 3.674, 0.671], [1.591, 4.593, 6.709], [1.591, 4.593, 8.722], [3.182, 3.674, 9.393], [3.182, 3.674, 6.038]]}, "structure_after_relaxing": {"cell_A": [[6.364, 0.0, 0.0], [-3.182, 5.511, 0.0], [0.0, 0.0, 10.746]], "symbols": ["In", "N", "Ga", "N", "Ga", "N", "Ga", "N", "Ga", "N", "Al", "N", "In", "N", "Ga", "N", "In", "N", "Ga", "N", "Ga", "N", "Ga", "N", "Ga", "N", "In", "N", "Al", "N", "Ga", "N"], "positions_A": [[-0.02, 1.828, 1.415], [-0.011, 1.87, 3.545], [1.602, 0.908, 4.081], [1.57, 0.83, 0.55], [0.014, 1.863, 6.688], [-0.002, 1.855, 8.672], [1.572, 0.926, 9.388], [1.598, 1.012, 6.015], [-1.577, 4.605, 1.295], [-1.459, 4.629, 3.298], [0.02, 3.702, 4.028], [0.008, 3.757, 0.606], [-1.551, 4.584, 6.788], [-1.595, 4.581, 8.879], [0.015, 3.674, 9.416], [0.139, 3.666, 5.93], [3.197, 1.814, 1.35], [3.2, 1.726, 3.455], [4.767, 0.887, 4.132], [4.79, 0.806, 0.485], [3.174, 1.83, 6.763], [3.169, 1.839, 8.73], [4.776, 0.899, 9.316], [4.775, 0.867, 6.111], [1.574, 4.612, 1.307], [1.467, 4.643, 3.277], [3.173, 3.707, 4.073], [3.17, 3.777, 0.629], [1.576, 4.578, 6.743], [1.569, 4.577, 8.643], [3.147, 3.684, 9.408], [3.062, 3.645, 6.179]]}}, "second_layer": {"material": "In0.25Ga0.75N", "cell": "one special quasirandom structure of 32 atoms, and 6 random cells of 256 for its edges", "unstrained_a_by_Vegards_law_A": 3.272, "mean_strain_in_plane_percent": -2.75, "strain_along_growth_axis_percent": 1.76, "mean_tensile_stress_in_plane_GPa": -11.3, "mean_bond_lengths_A": {"Ga–N": 1.941, "In–N": 2.091}, "band_gap_eV": {"HSE06": 2.286, "HSE06 with spin–orbit coupling": 2.29}, "standard_errors_of_the_random_cells_mean_eV": {"valence_edge": 0.014, "conduction_edge": 0.003, "gap": 0.017}, "small_cells_HSE06_valleys_above_its_own_conduction_edge_eV": {"Γ": [0.0], "U": [2.46, 2.48, 2.5], "K": [3.32], "M": [3.79, 3.77, 3.75]}, "small_cells_r2SCAN_splitting_of_top_two_valence_bands_by_strain_and_its_low_symmetry_eV": 0.06, "small_cells_own_highest_level_above_the_valence_edge_eV": 0.001, "structure_before_relaxing": {"cell_A": [[6.364, 0.0, 0.0], [-3.182, 5.511, 0.0], [0.0, 0.0, 10.807]], "symbols": ["In", "N", "Ga", "N", "Ga", "N", "Ga", "N", "Ga", "N", "In", "N", "Ga", "N", "Ga", "N", "Ga", "N", "Ga", "N", "In", "N", "Ga", "N", "Ga", "N", "Ga", "N", "In", "N", "Ga", "N"], "positions_A": [[0.0, 1.837, 1.351], [0.0, 1.837, 3.377], [1.591, 0.919, 4.053], [1.591, 0.919, 0.675], [0.0, 1.837, 6.755], [0.0, 1.837, 8.781], [1.591, 0.919, 9.456], [1.591, 0.919, 6.079], [-1.591, 4.593, 1.351], [-1.591, 4.593, 3.377], [0.0, 3.674, 4.053], [0.0, 3.674, 0.675], [-1.591, 4.593, 6.755], [-1.591, 4.593, 8.781], [0.0, 3.674, 9.456], [0.0, 3.674, 6.079], [3.182, 1.837, 1.351], [3.182, 1.837, 3.377], [4.773, 0.919, 4.053], [4.773, 0.919, 0.675], [3.182, 1.837, 6.755], [3.182, 1.837, 8.781], [4.773, 0.919, 9.456], [4.773, 0.919, 6.079], [1.591, 4.593, 1.351], [1.591, 4.593, 3.377], [3.182, 3.674, 4.053], [3.182, 3.674, 0.675], [1.591, 4.593, 6.755], [1.591, 4.593, 8.781], [3.182, 3.674, 9.456], [3.182, 3.674, 6.079]]}, "structure_after_relaxing": {"cell_A": [[6.364, 0.0, 0.0], [-3.182, 5.511, 0.0], [0.0, 0.0, 10.816]], "symbols": ["In", "N", "Ga", "N", "Ga", "N", "Ga", "N", "Ga", "N", "In", "N", "Ga", "N", "Ga", "N", "Ga", "N", "Ga", "N", "In", "N", "Ga", "N", "Ga", "N", "Ga", "N", "In", "N", "Ga", "N"], "positions_A": [[0.011, 1.839, 1.371], [0.015, 1.752, 3.454], [1.587, 0.896, 4.066], [1.681, 0.868, 0.589], [-0.005, 1.801, 6.788], [-0.013, 1.817, 8.795], [1.587, 0.901, 9.476], [1.512, 0.854, 6.037], [-1.591, 4.611, 1.321], [-1.661, 4.658, 3.257], [-0.009, 3.709, 4.134], [-0.014, 3.78, 0.599], [-1.618, 4.591, 6.794], [-1.625, 4.585, 8.777], [-0.028, 3.674, 9.468], [-0.079, 3.624, 6.241], [3.17, 1.821, 1.355], [3.172, 1.826, 3.349], [4.78, 0.911, 4.021], [4.679, 0.882, 0.64], [3.192, 1.852, 6.786], [3.179, 1.849, 8.911], [4.761, 0.922, 9.535], [4.866, 0.959, 5.95], [1.581, 4.603, 1.314], [1.665, 4.644, 3.268], [3.195, 3.693, 3.955], [3.185, 3.666, 0.703], [1.65, 4.601, 6.854], [1.603, 4.588, 8.963], [3.192, 3.671, 9.57], [3.291, 3.734, 5.893]]}}, "superlattice_before_relaxing": {"cell_A": [[6.364, 0.0, 0.0], [-3.182, 5.511, 0.0], [0.0, 0.0, 32.343]], "symbols": ["In", "N", "Ga", "N", "Ga", "N", "Ga", "N", "Ga", "N", "Al", "N", "In", "N", "Ga", "N", "In", "N", "Ga", "N", "Ga", "N", "Ga", "N", "Ga", "N", "In", "N", "Al", "N", "Ga", "N", "In", "N", "Ga", "N", "Ga", "N", "Al", "N", "In", "N", "Ga", "N", "Ga", "N", "In", "N", "In", "N", "Ga", "N", "Ga", "N", "Ga", "N", "Ga", "N", "In", "N", "Ga", "N", "Ga", "N", "Ga", "N", "Ga", "N", "In", "N", "Ga", "N", "Ga", "N", "Ga", "N", "In", "N", "Ga", "N", "In", "N", "Ga", "N", "Ga", "N", "In", "N", "Ga", "N", "Ga", "N", "Ga", "N", "Ga", "N"], "positions_A": [[-0.02, 1.828, 1.415], [-0.011, 1.87, 3.545], [1.602, 0.908, 4.081], [1.57, 0.83, 0.55], [0.014, 1.863, 6.688], [-0.002, 1.855, 8.672], [1.572, 0.926, 9.388], [1.598, 1.012, 6.015], [-1.577, 4.605, 1.295], [-1.459, 4.629, 3.298], [0.02, 3.702, 4.028], [0.008, 3.757, 0.606], [-1.551, 4.584, 6.788], [-1.595, 4.581, 8.879], [0.015, 3.674, 9.416], [0.139, 3.666, 5.93], [3.197, 1.814, 1.35], [3.2, 1.726, 3.455], [4.767, 0.887, 4.132], [4.79, 0.806, 0.485], [3.174, 1.83, 6.763], [3.169, 1.839, 8.73], [4.776, 0.899, 9.316], [4.775, 0.867, 6.111], [1.574, 4.612, 1.307], [1.467, 4.643, 3.277], [3.173, 3.707, 4.073], [3.17, 3.777, 0.629], [1.576, 4.578, 6.743], [1.569, 4.577, 8.643], [3.147, 3.684, 9.408], [3.062, 3.645, 6.179], [-0.02, 1.828, 12.162], [-0.011, 1.87, 14.291], [1.602, 0.908, 14.827], [1.57, 0.83, 11.296], [-1.577, 4.605, 12.041], [-1.459, 4.629, 14.045], [0.02, 3.702, 14.774], [0.008, 3.757, 11.352], [3.197, 1.814, 12.096], [3.2, 1.726, 14.201], [4.767, 0.887, 14.878], [4.79, 0.806, 11.231], [1.574, 4.612, 12.053], [1.467, 4.643, 14.024], [3.173, 3.707, 14.819], [3.17, 3.777, 11.375], [0.011, 1.839, 17.49], [0.015, 1.752, 19.574], [1.587, 0.896, 20.186], [1.681, 0.868, 16.708], [-0.005, 1.801, 22.908], [-0.013, 1.817, 24.914], [1.587, 0.901, 25.595], [1.512, 0.854, 22.156], [-1.591, 4.611, 17.44], [-1.661, 4.658, 19.376], [-0.009, 3.709, 20.253], [-0.014, 3.78, 16.719], [-1.618, 4.591, 22.914], [-1.625, 4.585, 24.896], [-0.028, 3.674, 25.587], [-0.079, 3.624, 22.36], [3.17, 1.821, 17.474], [3.172, 1.826, 19.468], [4.78, 0.911, 20.141], [4.679, 0.882, 16.759], [3.192, 1.852, 22.905], [3.179, 1.849, 25.03], [4.761, 0.922, 25.654], [4.866, 0.959, 22.069], [1.581, 4.603, 17.433], [1.665, 4.644, 19.387], [3.195, 3.693, 20.074], [3.185, 3.666, 16.822], [1.65, 4.601, 22.973], [1.603, 4.588, 25.082], [3.192, 3.671, 25.689], [3.291, 3.734, 22.013], [0.011, 1.839, 28.306], [0.015, 1.752, 30.389], [1.587, 0.896, 31.001], [1.681, 0.868, 27.524], [-1.591, 4.611, 28.256], [-1.661, 4.658, 30.191], [-0.009, 3.709, 31.068], [-0.014, 3.78, 27.534], [3.17, 1.821, 28.29], [3.172, 1.826, 30.284], [4.78, 0.911, 30.956], [4.679, 0.882, 27.574], [1.581, 4.603, 28.249], [1.665, 4.644, 30.203], [3.195, 3.693, 30.89], [3.185, 3.666, 27.638]]}, "superlattice_after_relaxing": {"cell_A": [[6.364, 0.0, 0.0], [-3.182, 5.511, 0.0], [0.0, 0.0, 32.343]], "symbols": ["In", "N", "Ga", "N", "Ga", "N", "Ga", "N", "Ga", "N", "Al", "N", "In", "N", "Ga", "N", "In", "N", "Ga", "N", "Ga", "N", "Ga", "N", "Ga", "N", "In", "N", "Al", "N", "Ga", "N", "In", "N", "Ga", "N", "Ga", "N", "Al", "N", "In", "N", "Ga", "N", "Ga", "N", "In", "N", "In", "N", "Ga", "N", "Ga", "N", "Ga", "N", "Ga", "N", "In", "N", "Ga", "N", "Ga", "N", "Ga", "N", "Ga", "N", "In", "N", "Ga", "N", "Ga", "N", "Ga", "N", "In", "N", "Ga", "N", "In", "N", "Ga", "N", "Ga", "N", "In", "N", "Ga", "N", "Ga", "N", "Ga", "N", "Ga", "N"], "positions_A": [[-0.014, 1.758, 1.407], [-0.01, 1.863, 3.542], [1.601, 0.915, 4.098], [1.591, 0.775, 0.518], [0.014, 1.868, 6.689], [-0.003, 1.864, 8.668], [1.569, 0.934, 9.382], [1.603, 1.021, 6.025], [-1.598, 4.59, 1.363], [-1.475, 4.632, 3.342], [0.022, 3.697, 4.023], [-0.007, 3.738, 0.782], [-1.54, 4.59, 6.787], [-1.592, 4.59, 8.874], [0.016, 3.681, 9.413], [0.145, 3.667, 5.926], [3.182, 1.816, 1.337], [3.197, 1.725, 3.446], [4.767, 0.889, 4.137], [4.759, 0.774, 0.493], [3.179, 1.832, 6.777], [3.172, 1.844, 8.736], [4.78, 0.907, 9.321], [4.775, 0.872, 6.111], [1.589, 4.595, 1.346], [1.482, 4.641, 3.305], [3.171, 3.693, 4.109], [3.179, 3.774, 0.578], [1.576, 4.584, 6.746], [1.566, 4.589, 8.641], [3.147, 3.695, 9.395], [3.066, 3.648, 6.204], [-0.012, 1.845, 12.174], [0.003, 1.891, 14.313], [1.628, 0.897, 14.805], [1.564, 0.845, 11.285], [-1.581, 4.617, 12.018], [-1.467, 4.637, 13.998], [0.005, 3.743, 14.758], [0.01, 3.767, 11.345], [3.195, 1.835, 12.066], [3.193, 1.759, 14.163], [4.749, 0.899, 14.825], [4.799, 0.821, 11.237], [1.578, 4.62, 12.043], [1.477, 4.644, 14.013], [3.189, 3.725, 14.833], [3.168, 3.794, 11.351], [0.016, 1.871, 17.438], [0.021, 1.756, 19.537], [1.587, 0.901, 20.185], [1.7, 0.867, 16.734], [-0.0, 1.801, 22.919], [-0.015, 1.81, 24.917], [1.584, 0.894, 25.595], [1.508, 0.856, 22.154], [-1.56, 4.619, 17.475], [-1.641, 4.658, 19.403], [-0.003, 3.695, 20.276], [0.011, 3.823, 16.657], [-1.619, 4.593, 22.911], [-1.629, 4.582, 24.89], [-0.033, 3.669, 25.576], [-0.077, 3.622, 22.374], [3.186, 1.81, 17.511], [3.182, 1.823, 19.493], [4.795, 0.921, 20.149], [4.685, 0.868, 16.756], [3.193, 1.85, 22.897], [3.174, 1.839, 25.02], [4.756, 0.916, 25.645], [4.876, 0.966, 22.074], [1.579, 4.615, 17.489], [1.662, 4.648, 19.427], [3.204, 3.696, 20.078], [3.19, 3.674, 16.956], [1.653, 4.605, 22.966], [1.597, 4.583, 25.074], [3.187, 3.663, 25.669], [3.293, 3.733, 22.016], [-0.001, 1.831, 28.301], [-0.007, 1.744, 30.39], [1.588, 0.88, 30.942], [1.672, 0.858, 27.526], [-1.607, 4.592, 28.239], [-1.688, 4.631, 30.174], [-0.01, 3.719, 31.03], [-0.025, 3.768, 27.522], [3.165, 1.82, 28.274], [3.167, 1.834, 30.266], [4.756, 0.878, 30.921], [4.67, 0.873, 27.563], [1.578, 4.588, 28.217], [1.665, 4.625, 30.16], [3.17, 3.694, 30.916], [3.177, 3.655, 27.609]]}, "run_times": ["r²SCAN+rVV10 relaxation of the 32-atom cell in our DFT code, 2 runs (32 atoms): 25 to 30 s each on 16 vCPUs (AMD EPYC, Intel Xeon).", "HSE06 levels of the 32-atom cell in our DFT code, 2 runs (32 atoms): 39 to 50 s each on 16 vCPUs (Intel Xeon).", "r²SCAN+rVV10 relaxation of a random cell of 256 atoms in our DFT code, 12 runs (256 atoms): 172 to 439 s each on 32 vCPUs (AMD EPYC, Intel Xeon).", "HSE06 levels of a random cell of 256 atoms in our DFT code, 6 runs (256 atoms): 171 to 461 s each on 32 vCPUs (AMD EPYC, Intel Xeon).", "HSE06 levels of a random cell of 256 atoms in our DFT code, 6 runs (256 atoms): 14 to 18 s each on one H200."]}